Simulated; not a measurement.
{"formula": "TaNb2Rh3", "space_group": "P4/mmm", "property": "orbital make-up of the electronic states", "method": {"name": "r²SCAN, with Löwdin's projections of the states", "program": "our DFT code", "known_error": "In our tests on 61 crystals, our DFT code and VASP agreed within 0.05 eV on a centre and 1 point on a share nine times in ten, but another choice of orbitals often changes a share by 10 to 60% of itself, and typically moves a centre by 0.1 eV, or by 0.3 for an early metal's d and 0.7 for a metal's p."}, "notes": ["Our DFT code projects the states on free atoms' orbitals, made orthogonal by Löwdin's method, and our own script averages over energy, so counts and shares are approximate.", "A shell's centre is the mean energy of the middle 80% of its filled states, over all its element's atoms, and its marks are the means around their 10% and 90% points. Its count includes its share of the bonds, so a formally empty shell has one too.", "Energies are from the Fermi level, and states are counted down to −12 eV, or −17 for Ta 5d and Nb 4d. A shell may have gaps between its marks, so its centre is a mean and needn't be a level. Weight in a distant band can pull a mark far out, and the centre too.", "Densities of states are of both spins, and are converged to about 5%, except beside narrow peaks and in dips. Those at the Fermi level are averaged over about 0.1 eV, so beside a steep edge they take in its tail.", "The rest of the states lies in shells that aren't named, such as most elements' outer s, or in no orbital, as between the atoms. Most metals' empty p shells aren't projected on, so their neighbours' counts and shares take in part of that weight.", "These states are calculated without spin–orbit coupling, which would split Ta 5d."], "structure": {"cell": {"a": 2.852, "c": 11.528}, "sites": [["Ta", "1a", 0, 0, 0], ["Nb", "2g", 0, 0, 0.3336], ["Rh", "1d", 0.5, 0.5, 0.5], ["Rh", "2h", 0.5, 0.5, 0.1637]], "relaxed_in": "r²SCAN", "starting_structure": "a calculated one from the Alexandria database"}, "values": {"filled_shells": {"Ta 5d": {"electrons_per_atom": 3.8, "centre_eV": -2.74, "lower_mark_eV": -5.1, "upper_mark_eV": -0.4}, "Nb 4d": {"electrons_per_atom": 4.1, "centre_eV": -2.43, "lower_mark_eV": -4.8, "upper_mark_eV": -0.4}, "Rh 4d": {"electrons_per_atom": 8.2, "centre_eV": -3.04, "lower_mark_eV": -4.8, "upper_mark_eV": -1.1}}, "states_at_the_fermi_level_per_eV_per_atom": 0.76, "mean_states_per_eV_per_atom_in_ranges_from_the_fermi_level": {"−1.5 to 0 eV": 0.99, "−0.3 to 0 eV": 0.81, "0 to 0.3 eV": 0.75, "0 to 1.5 eV": 0.67}, "shares_at_the_fermi_level_percent": {"Nb 4d": 42, "Rh 4d": 26, "Ta 5d": 20, "the rest": 12}, "states_at_the_fermi_level_per_eV_per_atom_of_its_element": {"Ta 5d": 0.9, "Nb 4d": 0.95, "Rh 4d": 0.4}}, "ground_state": {"method": "r²SCAN", "program": "our DFT code", "energy_above_hull_meV_per_atom": 29, "magnetic_order": "none"}, "notes_on_the_results": {"notes": ["Within 1.5 eV of the Fermi level the density of states, per eV and atom and averaged over about 0.1 eV, is highest (1.26) at −0.85 eV. Within 1.5 eV of the Fermi level it is lowest (0.57) at +1.30 eV."]}, "run_times": {"this_property": ["Our DFT code, r²SCAN single point with density of states (6 atoms, 432 k-points, 3,174-point k-mesh for the density of states): 33 s on 4 vCPUs (AMD EPYC)."]}}